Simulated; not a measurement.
{"material": "amorphous SiO₂/largely crystalline HfO₂ with an oxide layer of 50% Rb and 50% Tb", "family": "dipole layers between amorphous silica and largely crystalline hafnia", "design": {"dopant": "Rb", "codopant": "Tb", "share": 50}, "added_cations_1e14_per_cm2": {"Rb": 3.63, "Tb": 3.63}, "method": "Learned potentials made this structure. NEP89 quenched the two films, and PET-MAD relaxed them, and then, with every mass set to 25 u, melted the middle of the stack at 5000 K, held it at 3200 K for 4.5 ps, cooled it to 1400 K in 9 ps and then to 100 K, and relaxed it. r²SCAN in our DFT code at 500 eV (PAW, Γ point, dipole correction) then relaxed it for up to 12 steps, towards 0.12 eV/Å. Atoms tagged 0 stayed where the potentials put them, and those tagged 2 moved as one body. The undoped stacks' and crystalline oxides' values were calculated beforehand in our DFT code, with the same PAW files. A threshold shift is the vacuum step of a blank, which is the same stack with a layer of HfO₂, less this stack's. The learned potential is poor for open 4f shells, so it melted Y in place of Tb, and only the DFT relaxation tells the two apart. There Tb is trivalent, with its 4f electrons held in the core, so their levels are left out of the gap.", "check_against_measurements": "This method missed its check: for six elements, differences between mean shifts were 0.32 V off, where 0.25 was allowed and predicting no change gives 0.44. That supports a large change's direction, and not its size. The other quantities are unchecked. No measured shift was compared for Rb. No measured shift was compared for Tb.", "limits": "There is no silicon channel, gate metal or fixed charge, and the layer was put at the interface by hand. The potentials have no explicit long-range electrostatics. PET-MAD's energies favour large dipoles more than r²SCAN's do, so it probably exaggerates differences between layers. The slab's free faces can set its gap. The melt's height is fixed by an assumed volume for each oxide, which the added thickness mostly repeats.", "note": "This is one small glass. Its step scatters from glass to glass by 0.6 to 1.2 V, depending on the layer, so only the mean of many is a prediction. A state's shares are as our DFT code divides it among the atoms, and another division would give other shares.", "caution": "Some of these results are doubtful; see the notes after them.", "zero_of_the_shifts": "The blank only adds HfO₂ to HfO₂, which should shift nothing, yet its vacuum step lies 0.26 ± 0.05 V from that of the stack with no layer, for an unknown cause. So the zero of these shifts is unsure by about that much, and those from the blank were mostly more negative than the measured ones.", "threshold_shift_of_all_cells_V": {"mean": -1.155, "standard_error": 0.095, "cells": 125, "mean_from_the_stack_with_no_layer": -0.887}, "r2SCAN": {"vacuum_step_hafnia_less_silica_eV": -0.675, "slab_gap_eV": 4.004, "highest_filled_state_shares": {"O": 0.93, "Si": 0.05, "Hf": 0.0, "Rb": 0.01, "Tb": 0.0}, "lowest_empty_state_shares": {"O": 0.49, "Si": 0.04, "Hf": 0.05, "Rb": 0.22, "Tb": 0.2}, "threshold_shift_V": -1.71, "largest_force_left_eV_per_angstrom": 0.101, "dopants": {"Rb": {"effective_coordination_number": 5.6, "oxygen_bond_angstrom": 3.005, "share_of_its_oxygens_on_Si": 0.64, "share_of_its_oxygens_on_Hf": 0.36}, "Tb": {"effective_coordination_number": 5.13, "oxygen_bond_angstrom": 2.255, "share_of_its_oxygens_on_Si": 0.38, "share_of_its_oxygens_on_Hf": 0.56}}, "Si_O_Si_bridges": 45, "oxygens_on_one_Si": 6, "O_O_bonds": 0}, "structure_from_the_learned_potentials": {"cell_angstrom": [10.5, 10.5, 29.0], "elements": "O Si Si Si O O O Si O O O Si Si O Si O Si Si Si O Si O O Si O O O Si Si O O O O O Si O O Si O O Si O O O O Si O O Si O O O O Si O Si O O O Si Si O O Si O O O O O O O O Hf O O Hf O O O O Hf O O Hf Hf O Hf O O O Hf O Hf O O O O O Hf O Hf O O O Hf O O Hf O O Hf Hf O O Hf O O O O Hf Hf O O O O Hf O Hf O O Hf O O O Hf O O O Hf O Hf O O Hf Rb O O O O O O O Tb Tb Tb Rb O Rb Tb Rb", "tags": "1110001111100100011011100101100111000101100000110010101100000111001000012121221112122112221111122121211122121111212222112211112222121122222211211111111111111111", "positions_angstrom": [[8.127, 8.595, 11.983], [5.18, 2.944, 10.785], [6.565, 7.178, 8.995], [1.159, 3.825, 5.796], [6.919, 7.622, 5.811], [6.469, 1.469, 6.033], [10.472, 4.182, 9.755], [9.424, 3.505, 10.781], [4.549, 2.462, 12.171], [7.751, 0.452, 11.08], [6.829, 6.374, 12.217], [8.874, 3.632, 6.121], [10.361, 4.846, 8.296], [3.559, 3.366, 14.43], [3.841, 4.795, 5.6], [1.033, 4.197, 7.382], [7.846, 0.888, 6.71], [7.461, 1.347, 9.77], [3.328, 9.247, 9.958], [4.77, 3.497, 5.2], [7.276, 5.271, 11.138], [10.305, 0.83, 10.163], [7.612, 10.421, 13.824], [8.081, 8.376, 6.695], [1.217, 0.791, 8.032], [8.744, 4.757, 11.559], [1.856, 8.238, 7.213], [8.283, 10.181, 12.425], [0.666, 10.38, 9.197], [8.982, 2.022, 6.414], [10.392, 9.069, 8.665], [6.208, 4.096, 11.256], [3.331, 7.691, 10.088], [1.752, 9.729, 10.151], [2.26, 1.358, 6.93], [3.602, 4.779, 7.199], [3.718, 9.927, 8.423], [0.192, 1.126, 11.724], [2.317, 4.683, 5.007], [8.326, 2.724, 9.902], [4.428, 2.185, 13.803], [7.567, 8.204, 8.255], [1.594, 2.268, 5.781], [10.159, 4.002, 5.17], [4.715, 6.122, 5.278], [6.066, 3.047, 6.084], [5.596, 8.511, 12.975], [5.901, 1.777, 9.936], [0.318, 7.854, 7.689], [0.245, 6.421, 8.462], [2.009, 9.307, 13.343], [8.157, 9.908, 6.154], [3.616, 0.687, 13.773], [4.162, 3.597, 8.141], [10.111, 2.628, 11.943], [6.602, 7.972, 11.891], [7.372, 3.883, 5.559], [3.384, 2.216, 7.742], [7.768, 0.681, 8.296], [3.17, 9.232, 7.047], [5.41, 7.195, 6.288], [4.138, 3.725, 9.767], [7.332, 5.884, 9.638], [2.79, 10.43, 12.522], [5.585, 6.609, 7.803], [2.811, 0.039, 6.153], [3.842, 10.101, 11.304], [9.612, 7.793, 6.568], [8.996, 4.578, 7.444], [4.389, 8.449, 6.356], [5.712, 3.369, 7.655], [6.076, 7.998, 10.322], [4.272, 0.018, 23.564], [4.411, 5.305, 19.905], [5.744, 0.019, 22.179], [3.325, 10.438, 19.802], [2.979, 8.775, 23.936], [8.264, 7.017, 21.985], [7.142, 8.839, 20.204], [9.649, 8.749, 20.009], [0.715, 1.75, 18.479], [8.267, 3.518, 21.986], [9.879, 6.984, 18.213], [4.272, 3.518, 23.567], [6.856, 5.271, 22.471], [4.402, 8.496, 19.456], [0.599, 5.254, 18.498], [5.739, 7.019, 22.177], [0.173, 1.768, 23.987], [0.172, 8.769, 23.99], [5.878, 1.8, 18.819], [9.953, 3.515, 18.177], [8.559, 3.546, 19.81], [7.102, 3.514, 18.29], [1.847, 5.279, 20.319], [3.018, 0.019, 21.979], [5.42, 8.767, 23.992], [1.933, 8.779, 20.341], [9.524, 3.518, 23.567], [3.738, 9.008, 15.781], [1.605, 5.273, 22.465], [1.919, 1.7, 20.238], [1.943, 3.55, 18.495], [7.289, 0.28, 18.356], [1.609, 1.77, 22.464], [0.488, 7.022, 22.174], [9.622, 5.273, 20.026], [6.859, 1.768, 22.472], [4.439, 1.751, 20.248], [9.682, 1.804, 20.027], [6.116, 9.034, 18.297], [8.444, 6.996, 19.791], [5.744, 3.519, 22.18], [7.103, 5.242, 20.295], [1.608, 8.771, 22.463], [0.493, 0.02, 22.174], [0.17, 5.27, 23.99], [5.417, 5.27, 23.993], [1.474, 5.302, 16.534], [3.296, 3.465, 19.927], [9.522, 7.019, 23.567], [8.27, 0.012, 21.987], [4.553, 3.292, 18.182], [10.0, 0.046, 18.206], [6.542, 9.0, 16.413], [8.636, 0.048, 19.858], [3.016, 3.521, 21.983], [9.527, 0.016, 23.566], [8.23, 5.271, 23.941], [8.233, 1.771, 23.942], [0.612, 8.784, 18.522], [2.976, 5.275, 23.936], [7.149, 1.835, 20.384], [5.675, 1.719, 14.688], [6.857, 8.769, 22.47], [3.012, 7.028, 21.981], [0.491, 3.521, 22.175], [2.98, 1.772, 23.936], [4.269, 7.02, 23.565], [5.42, 1.768, 23.993], [3.21, 6.983, 19.98], [2.025, 10.406, 18.317], [8.23, 8.768, 23.943], [5.816, 5.185, 18.455], [8.825, 7.677, 15.659], [4.45, 5.786, 17.085], [6.919, 6.952, 18.341], [0.975, 8.615, 16.472], [1.514, 1.806, 16.522], [1.99, 7.075, 18.428], [1.747, 1.134, 12.07], [9.887, 0.022, 12.591], [2.898, 3.638, 16.475], [2.799, 7.131, 16.423], [2.056, 10.263, 15.595], [0.439, 7.589, 11.411], [4.772, 0.169, 18.291], [3.878, 6.072, 12.112], [5.585, 9.88, 14.7], [8.363, 1.818, 15.792]]}, "structure_after_r2SCAN": {"cell_angstrom": [10.5, 10.5, 29.0], "elements": "O Si Si Si O O O Si O O O Si Si O Si O Si Si Si O Si O O Si O O O Si Si O O O O O Si O O Si O O Si O O O O Si O O Si O O O O Si O Si O O O Si Si O O Si O O O O O O O O Hf O O Hf O O O O Hf O O Hf Hf O Hf O O O Hf O Hf O O O O O Hf O Hf O O O Hf O O Hf O O Hf Hf O O Hf O O O O Hf Hf O O O O Hf O Hf O O Hf O O O Hf O O O Hf O Hf O O Hf Rb O O O O O O O Tb Tb Tb Rb O Rb Tb Rb", "tags": "1110001111100100011011100101100111000101100000110010101100000111001000012121221112122112221111122121211122121111212222112211112222121122222211211111111111111111", "positions_angstrom": [[8.038, 8.623, 12.038], [5.182, 2.948, 10.726], [6.552, 7.193, 8.994], [1.159, 3.825, 5.796], [6.919, 7.622, 5.811], [6.469, 1.469, 6.033], [10.452, 4.195, 9.763], [9.375, 3.537, 10.775], [4.559, 2.365, 12.053], [7.714, 0.442, 11.0], [6.75, 6.398, 12.209], [8.874, 3.632, 6.121], [10.361, 4.846, 8.296], [3.425, 3.557, 14.044], [3.841, 4.795, 5.6], [1.033, 4.197, 7.382], [7.846, 0.888, 6.71], [7.442, 1.375, 9.73], [3.316, 9.253, 9.944], [4.77, 3.497, 5.2], [7.227, 5.296, 11.146], [10.258, 0.836, 10.122], [7.48, 10.634, 13.704], [8.081, 8.376, 6.695], [1.217, 0.791, 8.032], [8.699, 4.783, 11.567], [1.856, 8.238, 7.213], [8.205, 10.23, 12.379], [0.65, 10.386, 9.19], [8.982, 2.022, 6.414], [10.392, 9.069, 8.665], [6.185, 4.096, 11.253], [3.32, 7.699, 10.073], [1.736, 9.733, 10.14], [2.26, 1.358, 6.93], [3.602, 4.779, 7.199], [3.718, 9.927, 8.423], [0.125, 1.138, 11.682], [2.317, 4.683, 5.007], [8.294, 2.757, 9.879], [4.304, 2.279, 13.672], [7.567, 8.204, 8.255], [1.594, 2.268, 5.781], [10.159, 4.002, 5.17], [4.715, 6.122, 5.278], [6.066, 3.047, 6.084], [5.476, 8.551, 12.925], [5.887, 1.807, 9.844], [0.318, 7.854, 7.689], [0.245, 6.421, 8.462], [1.981, 9.312, 13.201], [8.157, 9.908, 6.154], [3.492, 0.785, 13.682], [4.162, 3.597, 8.141], [10.04, 2.635, 11.929], [6.512, 7.998, 11.887], [7.372, 3.883, 5.559], [3.384, 2.216, 7.742], [7.768, 0.681, 8.296], [3.17, 9.232, 7.047], [5.41, 7.195, 6.288], [4.124, 3.758, 9.752], [7.309, 5.898, 9.643], [2.741, 10.471, 12.422], [5.585, 6.609, 7.803], [2.811, 0.039, 6.153], [3.832, 10.164, 11.237], [9.612, 7.793, 6.568], [8.996, 4.578, 7.444], [4.389, 8.449, 6.356], [5.712, 3.369, 7.655], [6.052, 8.026, 10.3], [4.238, 0.126, 23.175], [4.358, 5.425, 19.515], [5.711, 0.127, 21.79], [3.26, 10.55, 19.407], [2.946, 8.884, 23.548], [8.231, 7.126, 21.596], [7.088, 8.945, 19.826], [9.579, 8.855, 19.639], [0.634, 1.882, 18.142], [8.234, 3.626, 21.597], [9.802, 7.087, 17.858], [4.239, 3.627, 23.178], [6.823, 5.38, 22.082], [4.338, 8.613, 19.112], [0.532, 5.367, 18.142], [5.706, 7.128, 21.788], [0.14, 1.876, 23.598], [0.139, 8.878, 23.601], [5.816, 1.904, 18.427], [9.87, 3.628, 17.8], [8.483, 3.661, 19.426], [7.031, 3.624, 17.882], [1.8, 5.41, 19.941], [2.985, 0.128, 21.59], [5.386, 8.876, 23.604], [1.87, 8.889, 19.944], [9.491, 3.626, 23.179], [3.672, 9.156, 15.681], [1.572, 5.381, 22.076], [1.878, 1.788, 19.849], [1.86, 3.673, 18.165], [7.224, 0.381, 17.975], [1.576, 1.879, 22.075], [0.455, 7.13, 21.786], [9.571, 5.375, 19.663], [6.826, 1.877, 22.084], [4.391, 1.857, 19.862], [9.626, 1.925, 19.661], [6.04, 9.125, 17.974], [8.379, 7.091, 19.421], [5.711, 3.628, 21.791], [7.052, 5.323, 19.907], [1.575, 8.879, 22.074], [0.46, 0.129, 21.785], [0.137, 5.378, 23.601], [5.384, 5.378, 23.604], [1.35, 5.385, 16.165], [3.254, 3.58, 19.554], [9.488, 7.128, 23.178], [8.237, 0.121, 21.598], [4.475, 3.404, 17.817], [9.95, 0.158, 17.853], [6.535, 8.99, 16.122], [8.576, 0.164, 19.473], [2.983, 3.629, 21.594], [9.493, 0.125, 23.177], [8.197, 5.38, 23.552], [8.2, 1.879, 23.553], [0.535, 8.869, 18.171], [2.943, 5.383, 23.547], [7.099, 1.95, 19.984], [5.466, 1.895, 14.699], [6.824, 8.878, 22.081], [2.979, 7.137, 21.592], [0.458, 3.63, 21.786], [2.947, 1.88, 23.547], [4.236, 7.129, 23.176], [5.387, 1.877, 23.604], [3.146, 7.091, 19.595], [1.965, 10.507, 17.9], [8.197, 8.877, 23.554], [5.744, 5.287, 18.058], [8.735, 7.682, 15.319], [4.36, 5.872, 16.69], [6.842, 7.036, 17.996], [0.852, 8.678, 16.129], [1.398, 1.981, 16.187], [1.928, 7.168, 18.033], [1.684, 1.17, 11.984], [9.822, 0.031, 12.546], [2.824, 3.77, 16.14], [2.701, 7.23, 16.001], [1.953, 10.402, 15.449], [0.381, 7.638, 11.432], [4.709, 0.276, 17.909], [3.769, 5.928, 12.019], [5.472, 10.008, 14.596], [8.337, 2.111, 15.508]]}, "notes_on_the_results": {"known_limit": "Where our DFT code holds a lanthanide's 4f shell in the core, it uses pslibrary's PAW files with an added f projector. That projector was set by agreement with VASP, so a repeat in VASP isn't wholly independent. "}, "run_times": ["melt and quench of 2 cells with the learned potential PET-MAD, 64 runs (160 atoms): 2,003 to 4,885 s each on 4 vCPUs (AMD EPYC, Intel Xeon).", "r²SCAN relaxation in our DFT code, 125 runs (160 atoms): 117 to 984 s each on 16 vCPUs (AMD EPYC, Intel Xeon).", "HSE06 single point in our DFT code, 4 runs (160 atoms): 508 to 634 s each on 16 vCPUs (AMD EPYC)."]}